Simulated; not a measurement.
{"formula": "CaLu2O4", "space_group": "Pnma", "property": "point defect", "of": {"defect": "Mg on Lu's site", "site": ["Lu", "4c", 0.0786, 0.25, 0.3876]}, "method": {"name": "r²SCAN supercell at one k-point, searched from several starting structures in PBEsol, corrected for its size, and set against HSE06's band edges", "program": "VASP 6.6.1, with our DFT code for the band edges and the permittivity, and pydefect 0.10.1 for the correction", "known_error": "Twenty-four acceptors' levels were 0.26 eV from measured ones on average, and mostly too deep; formation energies were 0.5 eV off for Schottky and Frenkel pairs, nearly all in halides, and a like calculation of neutral oxygen vacancies was 0.8 eV off."}, "notes": ["Charges from +1 to −1 were calculated, in a supercell of 84 atoms whose images lie 9.7 Å apart. There, at one mean-value k-point, away from Γ, VASP relaxed eleven defect structures with PBEsol, and then, with r²SCAN, the best at each charge that the defect held. A relaxation stops, often at its first step in the second functional, once it is predicted to gain under 4 meV more in the first or 8 meV in the second, and that gain is counted. One that runs out of steps may have up to 50 meV left. The size correction (after Kumagai and Oba) uses a static permittivity of 18 to 48 by axis. Of two sites it is on the one that is lowest at a charge of −1, by 0.00 eV in PBEsol. Its other charges were started only there, and on another site its levels may differ.", "Only the nearest neighbours are listed, so longer bonds may be left out.", "The remaining notes are on the crystal's structure and ground state.", "The gap in r²SCAN is typically 20 to 30% too narrow, by our tests."], "caution": "Some of these results are doubtful; see the notes after them.", "structure": {"cell": {"a": 9.692, "b": 3.285, "c": 11.549}, "sites": [["Ca", "4c", 0.2454, 0.25, 0.1489], ["Lu", "4c", 0.0769, 0.25, 0.8895], ["Lu", "4c", 0.0786, 0.25, 0.3876], ["O", "4c", 0.0781, 0.25, 0.5801], ["O", "4c", 0.2866, 0.25, 0.8185], ["O", "4c", 0.3685, 0.25, 0.5214], ["O", "4c", 0.491, 0.25, 0.2858]], "relaxed_in": "r²SCAN", "starting_structure": "a measured one from the Crystallography Open Database"}, "values": {"stable_charges": null, "transition_levels": null, "formation_energy_with_fermi_level_at_valence_band_top_eV": null, "formation_energy_with_fermi_level_in_mid_gap_eV": null}, "ground_state": {"method": "r²SCAN", "program": "our DFT code", "energy_above_hull_meV_per_atom": 32, "magnetic_order": "none"}, "notes_on_the_results": {"notes": ["The band edges are HSE06's, by our DFT code, 5.3 eV apart. Aligned by the mean electrostatic potential, HSE06's valence-band top lies 0.94 eV below r²SCAN's, and its conduction-band bottom 0.35 eV above r²SCAN's, whose gap is 4.05 eV with the supercell's settings. Unless it is said below, a deep level stays put while those edges move, so its depth changes by that edge's shift.", "The defect's levels aren't settled, since r²SCAN puts Lu's 4f levels so high that they make much of the valence-band top, and would take a hole that belongs elsewhere.", "What follows is what came out all the same, and none of it is settled. As the Fermi level rises through the gap, the defect's charge goes from 0 to −1. (0/−1) lies 0.65 eV above the valence-band top and 4.70 eV below the conduction-band bottom: its hole traps itself on a single O (one with 2 Ca, 2 Lu and 1 Mg neighbours). That comes from the closed shell's own orbital, counted from the band edge, which avoids the self-interaction that spreads such a carrier. This level moves with that edge, so HSE06's shift is no part of its depth.", "At a charge of −1, it has 6 O at 2.05 to 2.28 Å, where Lu had 6 O at 2.17 to 2.27 Å. At a charge of 0 the defect has the trapped hole. 68% of its orbital is on one O, with 7% on another O nearby. The first O's bond to Mg, of 2.19 Å, lengthens by 0.47 Å, its 2 bonds to Lu, of 2.26 Å, lengthen by 0.06 Å, and its 2 bonds to Ca, of 2.49 Å, hardly change. The O moves 0.28 Å relative to those neighbours.", "At a charge of +1 it can rearrange, but the best such structure that was found misses being stable by 0.16 eV where it comes nearest: it has 6 O at 2.03 to 2.37 Å, where Lu had 6 O at 2.17 to 2.27 Å, and one O atom has moved 1.0 Å off its site, and two O have formed a bond of 1.56 Å.", "Formation energy, not settled: −0.24 eV with the Fermi level in mid-gap (1.78 eV at the valence-band top and −2.92 eV at the conduction-band bottom), under the conditions of growth that favour the defect most, with chemical potentials, counted from the elements at 0 K, of −4.85 eV for Mg and −8.00 eV for Lu, in equilibrium with O₂ gas at 1000 K and 1 bar, solid Lu₂O₃ from the Materials Project and solid MgO from the Materials Project. Where the energy is below zero, the defect would form until it had moved the Fermi level. These energies put the crystal 32 meV per atom above its competing phases of other formulas, so it is taken as level with them, which narrows the chemical potentials' range or fixes them.", "At a charge of 0 the defect can capture an electron from the conduction-band bottom, which frees 4.70 eV. Its luminescence isn't settled, since its levels aren't, so these numbers are only for information. The atoms then move, by 3.0 amu^½ Å in mass-weighted distance, and give 1.21 eV to phonons, so the emission peaks at 3.49 eV. Of that relaxation, 0.37 eV is the correction for the cell's size, mostly for the ions' polarisation beyond it. The motion and its forces are only those within the cell. By the forces that set off that motion, the phonons' mean energy is 45 meV, and so the Huang–Rhys factor is 27. That makes the band 0.55 eV wide at half its height in the cold, and 0.66 eV at 300 K. The two states' parabolas cross 2.5 eV up, which is the classical barrier to capture without light. Any error in HSE06's gap passes into these energies."]}, "run_times": {"this_property": ["Our DFT code, r²SCAN single point (28 atoms, 24 k-points): 21 s on 4 vCPUs (Intel Xeon 6975P-C).", "Our DFT code, HSE06 single point (28 atoms, 12 k-points): 70 s on 16 vCPUs (Intel Xeon).", "Our DFT code, r²SCAN single point with band energies (28 atoms, 81 k-points, bands at 4 k-points): 30 s on 4 vCPUs (Intel Xeon 6975P-C).", "Our DFT code, r²SCAN DFPT Γ-point phonons, permittivity and Born charges with their ground state (28 atoms, 24 k-points, further k-points of its own for the field's response): 1.8 min on 16 vCPUs (AMD EPYC).", "pydefect, finite-size charge corrections, 20 runs: 2 to 5 s each on 4 vCPUs, summing to 64 s.", "Its runs, timed or not, include those on the perfect crystal, and any on an element, but not those behind its hull of competing phases."]}}